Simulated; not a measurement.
{"formula": "KCuF4", "space_group": "P2_1/c", "property": "band gap", "method": {"name": "HSE06, without phonons or spin–orbit coupling, but for the values that name the coupling", "program": "dft", "known_error": "In our one test on a compound with trivalent Cu, Ag or Au, the mixed-valent AgO, HSE06's gap was a few tenths of an eV narrower than the measured one, though it often overstates other metals' gaps between d levels."}, "notes": ["If this gap lies between the filled and the empty d levels of Cu, HSE06 may overstate it, since in pyrite it sets such levels over 1 eV farther apart than GW does (Zhang and Jiang, 2021, Front. Chem. 9, 747972).", "HSE06's band edges were sought on its k-mesh, at points where the ground state's bands lie at or near their edges, and where its own levels pointed to a narrower gap. So a place that symmetry doesn't fix is usually taken from those bands, and is only rough.", "Coordinates of k are in the reciprocal axes of the conventional cell."], "structure": {"cell": {"a": 5.826, "b": 7.925, "c": 8.309, "beta": 110.93}, "sites": [["K", "4e", 0.4101, 0.2483, 0.3524], ["Cu", "2a", 0, 0, 0], ["Cu", "2c", 0, 0, 0.5], ["F", "4e", 0.0012, 0, 0.2143], ["F", "4e", 0.0694, 0.7182, 0.0173], ["F", "4e", 0.3166, 0.0468, 0.5795], ["F", "4e", 0.3191, 0.0394, 0.0792]], "relaxed_in": "r²SCAN", "starting_structure": "a guess, made by putting other elements into another crystal's structure, and relaxing or resizing it with learned potentials"}, "values": {"band_gap_eV": 3.57, "gap_type": "indirect", "valence_top_at": "near k = (0.5, 0.41, −0.03)", "conduction_bottom_at": "zone-boundary point k = (0, 0.5, 0)", "least_direct_gap_eV": 3.62, "least_direct_gap_at": "near k = (0.5, 0.41, −0.03)", "band_gap_with_spin_orbit_eV": 3.56}, "ground_state": {"method": "r²SCAN", "program": "dft", "energy_above_hull_meV_per_atom": 23, "band_gap_eV": 1.47, "magnetic_order": "none"}, "notes_on_the_results": {"notes": ["The gap with spin–orbit coupling is HSE06's, less the 0.01 eV that the coupling takes from the gap in r²SCAN on this structure.", "In hindsight, the test on AgO probably shows no error of HSE06's.", "The remaining notes are on the crystal's structure and ground state.", "The crystal's relaxation began in space group P-1 with 24 atoms in the primitive cell, and ended within 0.03 Å of the higher symmetry of space group P2_1/c.", "The crystal lies 23 meV per atom above another structure of this formula, one from our own calculations in space group Cmcm."]}, "run_times": {"this_property": ["HSE06 single point with band energies (24 atoms, 48 k-points, bands at 6 k-points): 28 s on 32 vCPUs (AMD EPYC).", "r²SCAN+SOC single point with band energies (24 atoms, 32 k-points, with a search for the band edges over many further k-points): 19 s on 16 vCPUs (AMD EPYC).", "Together these used 20 vCPU-minutes.", "Of these, the runs added for a study of the band edges with spin–orbit coupling (methods run: r²SCAN+SOC) used 5.1 vCPU-minutes.", "A calculation may also rest on runs that weren't added for it."]}}